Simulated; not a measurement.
{"formula": "LiCrVO4", "space_group": "Imma", "property": "magnetic ground state among collinear orders", "method": {"name": "r²SCAN+U (U = 1 eV on Cr and 1 eV on V)", "program": "dft", "known_error": "On oxides and halides with a U in our tests, it told rightly whether a magnet has a net moment or is an antiferromagnet in 158 of 184, missed measured ordered moments by 0.3 μB on average, and gave an order to 10 of 11 that really have none. Its competing phases and elements may have used any of our builds. Put on one zero, their energies agreed within 0.13 meV per atom in nine of ten, but about one magnetic run in fifty ended in another state."}, "notes": ["The moments are spins alone, and a site's is that within a sphere whose radius is about 0.4 of its atom's shortest bond.", "In our tests on oxides, the gap in r²SCAN with a U missed measured ones by 0.5 eV on average, and was about as often too wide as too narrow."], "caution": "Some of these results are doubtful; see the notes after them.", "structure": {"cell": {"a": 5.883, "b": 5.889, "c": 8.125}, "sites": [["Li", "4e", 0, 0.25, 0.6248], ["Cr", "4a", 0, 0, 0], ["V", "4c", 0.25, 0.25, 0.25], ["O", "8h", 0, 0.0271, 0.243], ["O", "8i", 0.2277, 0.25, 0.0186]], "relaxed_in": "r²SCAN+U (U = 1 eV on Cr and 1 eV on V)", "starting_structure": "a calculated one from the Materials Project"}, "values": {"magnetic_order": "antiferromagnetic", "kind_of_order_is_decided_in_this_method": false, "net_moment_μB_per_formula_unit": 0.0, "site_moments_μB": {"Cr": [2.4, -2.4], "V": [0.79, -0.79]}, "list_of_orders": [{"order": "spins opposed in half of the Cr–V pairs at 2.90 Å, none of the V–V pairs at 2.95 Å and none of the Cr–Cr pairs at 5.00 Å", "energy_meV_per_magnetic_atom": -13.4}, {"order": "the ground state's order (spins opposed in half of the Cr–V pairs at 2.90 Å, half of the V–V pairs at 2.95 Å and half of the Cr–Cr pairs at 5.00 Å)", "energy_meV_per_magnetic_atom": -13.4}, {"order": "spins opposed in 3/4 of the Cr–V pairs at 2.90 Å, half of the V–V pairs at 2.95 Å and half of the Cr–Cr pairs at 5.00 Å", "energy_meV_per_magnetic_atom": -13.0}, {"order": "Cr opposed to V (spins opposed in all of the Cr–V pairs at 2.90 Å, none of the V–V pairs at 2.95 Å and none of the Cr–Cr pairs at 5.00 Å)", "energy_meV_per_magnetic_atom": -10.7}, {"order": "parallel spins", "energy_meV_per_magnetic_atom": 0}]}, "ground_state": {"method": "r²SCAN+U", "program": "dft", "energy_above_hull_meV_per_atom": 23}, "notes_on_the_results": {"notes": ["By their coarse meshes of k-points, the list's energies can be several meV off.", "The magnetic order is undecided, since the lowest states are too close to rank with confidence. One of them has a net moment of 1.0 μB per formula unit, and the values are for another. Spins are opposed in half of the Cr–V pairs at 2.91 Å and in all of the V–V pairs at 2.93 Å.", "This is the lowest state found from 16 collinear starts. The list's distances and energies, per Cr or V atom, are from rougher runs with fewer k-points, on the structure relaxed from parallel spins. With the two compared states relaxed and with the full k-points, this state lies 16.0 meV per Cr or V atom below parallel spins. In rougher runs, whose k-points may differ, another magnetic order lies only 2.8 meV per Cr or V atom above the one that is given, and has a gap in r²SCAN+U that is about 0.4 eV narrower. The list leaves out further states, from −12.6 up.", "The electrons with a U may settle in several states, and this is the lowest that a search found in this cell. The orbitals with a U have less symmetry than the starting structure, and the atoms were free to follow."]}}